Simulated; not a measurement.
{"step": "Ti(NH2)(HF)F* → Ti(NH2)F* + HF*", "face": "TiN(100)", "about": "Part of a network of reactions for the thermal atomic layer deposition of TiN on itself. The slab was cut from the crystal at rev-vdW-DF2's lattice (a = 4.230 Å), and is 6.4 Å thick, with its lowest 50% of atoms held and N and Ti outermost. In rev-vdW-DF2 it had the lowest surface energy of 6 endings with the film's own formula, of 6 low-index faces that aren't polar, each in its smallest cell. In rev-vdW-DF2's tests of this slab with Cl, CO and an adatom, a finer k-mesh than the energies' moved an energy of adsorption by up to 0.03 eV (1.4%), a wider cell (where the site was the same) by 0.010 eV (0.5%), and more held layers by 0.12 eV (6.2%), where the percentages are of those energies' mean size. Its low work function can bring the program's warning of density in the vacuum, but 7.5 Å more vacuum moved the energies of NH₃, NH₂ and Br by under 0.001 eV (0.1% of their binding). Vibrations are taken on a rigid slab, so by the reduced mass the stretch of a bond to one of its N, other than H's, can be a quarter or more too low.", "method": "Plane-wave PAW DFT in our DFT code. rev-vdW-DF2 made the structures and vibrations, from starts that learned potentials proposed, and r²SCAN+rVV10, optB88-vdW and RPBE are single points on those structures. optB88-vdW is close kin to rev-vdW-DF2, so their agreement shows little, and RPBE has no dispersion, so it binds large fragments too weakly. A star marks what is adsorbed. Each fragment is alone in its cell on a clean face, where a film that grows is crowded and rough. Energies are electronic, with no zero-point energy unless they say so. The slab is Ti48N48, with its lowest 48 atoms held, in a cell of 1.07 nm² by 25 Å, with a dipole correction. Its k-mesh is 2×2 shifted for structures and 3×3 for energies, which are extrapolated from a Gaussian smearing of 0.2 eV. Each energy had a search for lower electronic states. rev-vdW-DF2's also tested for a magnet, and the other methods have spin only where it found one. Wavenumbers are with the slab held still, so by the reduced mass the stretch of a bond to one of its atoms is too low, by up to about half where that atom is much the lighter. Reactants and products are each at their lowest found, and apart, from runs that aren't among those timed here. Atoms count as bonded within 1.22 times the sum of their covalent radii plus 0.1 Å, and hollows of different stacking aren't told apart.", "search": "The learned potential PET-MAD began 18 scans and 40 guesses with the bonds half made, and refined the lowest, which it also tried at 24 other places. Another learned potential climbed from 32 copies of the lowest tops. DFT tried 2 of the lowest paths, and a lower one may exist. Moves between sites and conformers are taken to be faster than the step. One calculator jumped between all these structures, which is the likely cause of any warning on its trajectory's energy.", "known_errors": ["Against 15 barriers of small molecules on Ru, Rh, Ir and NiAl, derived from measurements (three are those of functionals that match molecular beams, one of them RPBE), the mean absolute error was 0.41 eV (46% of the mean size) in rev-vdW-DF2, 0.50 (55%) in r²SCAN+rVV10, 0.35 (39%) in optB88-vdW and 0.16 (18%) in RPBE. On average rev-vdW-DF2 put the 7 from the gas 0.56 eV (77%) too low, the 5 splittings on the surface 0.29 eV (31%) too low and the 3 recombinations 0.28 eV (22%) too high. In rev-vdW-DF2, 29 differences between them of over 0.2 eV (0.87 on average) were 58% off, and 86% had the right sign. So rev-vdW-DF2 missed our pass mark (0.2 eV and 25%, with differences under 50% off and 85% right in sign). RPBE met it. Trends between faces are barely tested. No measured case had a halogen, a precursor or a large ligand, or was on Mo or a silicide.", "In all 26 whole reactions that were checked against tabulated enthalpies (of metal halides, carbonyls and RuO₄), all four methods put the way from the gaseous precursor to the film too far uphill, by a mean 1.6 to 1.9 eV a molecule (47% to 57% of the mean size). Their spread doesn't show this error, and how it's shared among the steps is unknown.", "A random 162 steps were searched again on PET-MAD alone, about three times as hard and from another seed. In rev-vdW-DF2 its top was over 0.1 eV lower (about 14% of a typical barrier) in 24, and that much higher in 11. Only 10 of the lower ones were converged saddles that lead to the products, and those were at most 0.5 eV lower.", "As a test of the program alone, VASP made r²SCAN+rVV10 single points on the same structures for 1099 steps of smaller fragments without spin. Its barriers differed from our DFT code's by a mean 0.004 eV (0.6% of their mean size), and by at most 0.03."], "outcome": "The top is a saddle that was converged on DFT's forces, with a negative curvature along its mode. DFT relaxations from its two sides gave the structures before and after it. Those could stop at 0.05 eV/Å, so either may be a shelf and no true minimum.", "top_above_the_reactants_eV": {"rev-vdW-DF2": 0.18, "r²SCAN+rVV10": 0.25, "optB88-vdW": 0.18, "RPBE": 0.06, "range": "0.19 eV, 113% of their mean size (0.07 eV without RPBE)"}, "rates": {"about": "By transition-state theory, at kT/h over the highest in free energy of the top and the two sides, with no tunnelling, diffusion or count of equivalent paths. Where two fragments meet, a constant is per site, and is to be multiplied by both coverages. The adsorbate's atoms vibrate harmonically on a rigid slab, with imaginary modes and those under 50 cm⁻¹ raised to that, which understates the entropy of what is loosely bound.", "°C": [200, 300, 400], "forward": {"rev-vdW-DF2_zero_point_change_to_the_top_eV": -0.01, "rev-vdW-DF2_prefactor_over_the_top_at_300_°C_per_s": "5.5e+12", "log10_rate_constant_per_s": {"rev-vdW-DF2": [10.8, 11.2, 11.4], "r²SCAN+rVV10": [10.1, 10.6, 10.9], "optB88-vdW": [10.8, 11.2, 11.4], "RPBE": [12.2, 12.3, 12.4], "range": [2.1, 1.7, 1.5], "range_without_RPBE": [0.7, 0.6, 0.5]}}}, "in_rev-vdW-DF2": {"apart": {"Ti(NH2)(HF)F*": "Ti to 1 N and 4 Ti; F to 1 Ti; N to 1 Ti", "Ti(NH2)F*": "Ti to 1 N and 4 Ti; F to 1 Ti; N to 1 Ti"}, "along_the_path": {"before": {"eV_against_the_top_on_the_structures_mesh": -0.18, "parting_Ti1–F2_Å": 2.3, "bonded": "Ti to 1 N and 4 Ti; F to 1 Ti; N to 1 Ti"}, "top": {"eV_against_the_top_on_the_structures_mesh": 0.0, "parting_Ti1–F2_Å": 3.27, "bonded": "Ti to 1 N and 4 Ti; F to 1 Ti; N to 1 Ti"}, "after": {"eV_against_the_top_on_the_structures_mesh": -0.37, "parting_Ti1–F2_Å": 4.28, "bonded": "Ti to 1 N and 4 Ti; F to 1 Ti (×2); N to 1 Ti"}}, "at_the_top": {"bonds_to_the_slab_Å": {"Ti1–N(s)": [1.86], "Ti1–Ti(s)": [2.92, 2.92, 2.92, 2.95], "F4–Ti(s)": [2.25], "N5–Ti(s)": [2.24]}, "own_bonds_Å": {"F2–H3": 0.95, "Ti1–F4": 1.95, "Ti1–N5": 2.02, "N5–H6": 1.02, "N5–H7": 1.02}, "bader_charge_e": -0.14, "bader_charges_e": {"Ti1": 1.29, "F2": -0.76, "H3": 0.71, "F4": -0.77, "N5": -1.3, "H6": 0.35, "H7": 0.35}, "work_function_eV": {"clean": 3.17, "with_it": 3.74}, "d_band_centre_of_the_bonded_atoms_when_clean_eV": 0.79, "largest_move_of_a_slab_atom_Å": 0.15, "wavenumbers_cm-1": "46i 22 91 95 137 144 173 283 290 342 429 474 553 578 600 620 732 1454 3350 3434 3503", "structure_Å": "Ti1 0.00 0.00 1.85; F2 -1.99 1.35 4.05; H3 -1.49 1.78 3.36; F4 -0.37 1.89 2.16; N5 0.40 -1.95 2.21; H6 1.30 -2.20 2.63; H7 -0.33 -2.53 2.63; Ti(s) -0.41 2.15 -0.08; Ti(s) 2.19 0.41 -0.09; Ti(s) -2.14 -0.46 -0.09; Ti(s) 0.46 -2.19 -0.02; N(s) 0.02 -0.02 -0.02"}}, "notes": ["HF* has no energy, as it relaxed to F* + H*."], "doubts": ["Some of these results are doubtful; see the notes after them."], "notes_on_the_results": {"doubts": ["No minimum was found for HF on this face, so the barrier leaves out the products. With HF as a gas they lie 0.54 eV above the reactants in rev-vdW-DF2, and 0.35 eV above this top, so freeing it takes at least that much more."]}, "run_times": ["a search for a fragment's poses with the learned potential PET-MAD (103 atoms): 568 s on 16 vCPUs (AMD EPYC).", "a search for a step's saddles with the learned potential PET-MAD (103 atoms): 2,369 s on 16 vCPUs (Intel Xeon).", "rev-vdW-DF2 search for a saddle and its ends in our DFT code, with the learned potential PET-MAD choosing the steps, 2 runs (103 atoms): 416 to 522 s each on 16 vCPUs (AMD EPYC).", "rev-vdW-DF2 relaxation of a slab in our DFT code (96 atoms): 72 s on 16 vCPUs (Intel Xeon).", "rev-vdW-DF2 single point on a slab in our DFT code, with a search for lower electronic states, 3 runs (96 to 103 atoms): 53 to 339 s each on 16 vCPUs (AMD EPYC, Intel Xeon).", "r²SCAN+rVV10 single point on a slab in our DFT code, with a search for lower electronic states, 2 runs (96 to 103 atoms): 141 to 410 s each on 16 vCPUs (AMD EPYC, Intel Xeon).", "optB88-vdW single point on a slab in our DFT code, with a search for lower electronic states, 2 runs (96 to 103 atoms): 53 to 135 s each on 16 vCPUs (AMD EPYC, Intel Xeon).", "RPBE single point on a slab in our DFT code, with a search for lower electronic states, 2 runs (96 to 103 atoms): 100 to 125 s each on 16 vCPUs (Intel Xeon).", "searches for saddles and their ends with a learned potential, and not DFT (103 atoms): 26 s on one shared H100.", "rev-vdW-DF2 force constants of an adsorbate by finite differences in our DFT code, 2 runs (103 atoms): 353 to 595 s each on 16 vCPUs (AMD EPYC, Intel Xeon)."]}